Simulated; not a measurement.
{"compound": "Gd(C8H17N2)3", "formula": "C24H51GdN6", "g_per_mol": 581.0, "ligands_with_charges_guessed_from_their_bond_lengths": {"C8H17N2": "CC[N-]C(C)=NC(C)(C)C, bound by 2 N"}, "crystal": "The start is a measured structure (at 143 K, Michael Krasnopolski et al., 2013, doi:10.1021/ic301826s; COD 4331683). As it's used here, it's in P2_1/c and is made of molecules, with 4 C24H51GdN6 in a primitive cell.", "method": "Plane-wave PAW DFT in VASP 6.6.1, at 520 eV, without spin–orbit coupling. rev-vdW-DF2 relaxed the crystal, with its cell and in its starting symmetry unless a mode at Γ proved clearly unstable, and the free molecule. r²SCAN-D4, r²SCAN+rVV10 and, in all but the dearest crystals, PBE0-D4 are single points on those structures. The compound is taken to stay this crystal and to evaporate whole: melting, other crystal forms, the loss of a ligand and decomposition weren't calculated, so a value doesn't show that it can be sublimed. Each molecule is in a cube that keeps it over 9 Å from its images, with a dipole correction. The crystal's k-mesh is 2×1×1 for its energies, in a primitive cell of 9.5×15.4×19.3 Å, and repeats over at least 10.5 Å for its relaxation. PBE0's exact exchange is cut off at 7 Å in both phases. No larger or smaller molecule was tried in the vapour. Its vibrations weren't calculated, so it has no vapour pressure, and the crystal's stability is untested.", "known_errors": ["In a check against measurements, rev-vdW-DF2 met our marks for enthalpies and temperatures, but missed our mark for changes between like compounds. They're mostly halides, carbonyls, cyclopentadienyls and β-diketonates, with no amide or alkoxide. Some vibrations, single points and gases' shapes were redone after its first scores.", "On 69 measured crystals the enthalpy's mean error was 13% in rev-vdW-DF2, 13% in r²SCAN-D4, 19% in r²SCAN+rVV10 and 11% in PBE0-D4, with biases of +8%, +3%, +17% and +3%. Part of that is the measurements', as two of one compound differ by 13% on average, in the 39 that have several. In rev-vdW-DF2 the change between 92 like pairs was off by 14 kJ/mol (81% of its mean size), with the right sign in 40 of the 53 changes of 10 kJ/mol or more.", "On 29, the kelvins at which a measured pressure is reached were off by 8%, 12%, 8% and 12%, in that order of methods, and the pressures by a mean 1.0, 1.6, 1.0 and 1.7 powers of ten. For the 16 metal-organics, hypothetical packings included, log10 of the calculated pressure over the measured one averaged +1.2, +1.9, +0.1 and +2.4, and 9 M(acac)3's entropies of sublimation were 12 to 20% too high, which r²SCAN+rVV10's high enthalpies offset.", "Hypothetical packings were off by 24% in 25 enthalpies and 15% in 6 temperatures, in rev-vdW-DF2. The worst temperature, ZrBr4's, was off by -44%.", "A second DFT program, our DFT code, repeated 44 early crystals' static energies on the same structures. It differed by a mean 1.5% in r²SCAN+rVV10, but was always lower in rev-vdW-DF2: by 4 to 7% for compounds with carbon, and by up to 18% for halides.", "In small crystals, 680 eV (six tested) or finer grids (five) moved the static energies by 0.6% at most. Another 3 Å on the least vacuum and the mesh's least repeat (eleven) moved them by up to 0.3%, or 2% in SbI3. A larger cell for the vibrations moved six crystals' entropies by up to 1.6%, and their lowest optical modes by up to 7%, but in 39 whose first cell had forces of over 0.04 eV/Å it moved the entropy by up to 6%, and in 17 of those a low mode by 10 to 58%. ", "For a random 30 early molecules of over 35 atoms, a longer search of the gas's shapes, from another seed, gained at most 0.6 kJ/mol (0.3% of the static energy). "], "spin": {"net_unpaired_electrons": "0", "about": "No other spin of the crystal's own molecule was calculated. The 4f shell of Gd is held in the core, and isn't counted."}, "sublimation": [{"change": "Gd(C8H17N2)3, crystal → Gd(C8H17N2)3, gas", "static_energy_kJ_per_mol": {"rev-vdW-DF2": 155.2, "r²SCAN-D4": 136.6, "r²SCAN+rVV10": 161.9, "PBE0-D4": 124.7, "range": "37.2 kJ/mol, 26% of their mean size"}, "enthalpy_at_298_K_kJ_per_mol_guessed_as_2RT_less": {"rev-vdW-DF2": 150.2, "r²SCAN-D4": 131.7, "r²SCAN+rVV10": 156.9, "PBE0-D4": 119.8, "range": "37.1 kJ/mol, 27% of their mean size"}}], "parts_of_the_first_static_energy_kJ_per_mol": {"parting_the_rigid_molecules_in_rev-vdW-DF2": 163.2, "their_relaxing_in_the_gas_in_rev-vdW-DF2": -8.0, "the_D4_term_of_r²SCAN-D4": 98.5, "the_D4_term_of_PBE0-D4": 153.2}, "in_rev-vdW-DF2": {"mean_bonds_Å": {"measured": {"Gd–N": 2.403}, "relaxed_crystal": {"Gd–N": 2.407}, "gas": {"Gd–N": 2.403}}, "crystal": {"density_g_per_cm3": 1.384, "short_contacts_between_molecules_Å": {"H···H": 2.06, "C···H": 2.81, "N···H": 2.83}, "space_group": "P2_1/c", "hall_symbol": "-P 2ybc", "cell_Å_and_degrees": [9.528, 19.348, 16.606, 90.0, 114.379, 90.0], "fractional_sites": "Gd 0.2456 0.8998 0.2647; N 0.2485 0.8165 0.3725; N 0.2118 0.9301 0.1172; N 0.4394 0.9796 0.3518; N 0.3802 0.7899 0.2902; N 0.0200 0.8713 0.1331; N 0.1917 0.0075 0.3192; C 0.0978 0.8614 0.4492; C 0.4316 0.9995 0.1245; C 0.6879 0.9288 0.3762; C 0.6132 0.7216 0.3051; C 0.3437 0.6822 0.2011; C 0.4566 0.7886 0.1695; C 0.8786 0.7638 0.0593; C 0.7316 0.8739 0.0576; C 0.8731 0.8098 0.1974; C 0.9170 0.0143 0.2392; C 0.0691 0.1226 0.2669; C 0.0338 0.0611 0.3920; C 0.3543 0.6985 0.3938; C 0.9992 0.8942 0.9775; C 0.4026 0.0894 0.4169; C 0.1830 0.7995 0.4348; C 0.2898 0.9582 0.0657; C 0.6045 0.9911 0.3918; C 0.4480 0.7447 0.2447; C 0.8777 0.8310 0.1092; C 0.0591 0.0519 0.3068; C 0.3293 0.7690 0.3503; C 0.0750 0.8979 0.0774; C 0.3407 0.0252 0.3612; H 0.0437 0.8484 0.4943; H 0.0067 0.8784 0.3859; H 0.1771 0.9052 0.4773; H 0.5148 0.9663 0.1762; H 0.4902 0.0217 0.0854; H 0.3991 0.0418 0.1581; H 0.8133 0.9367 0.4069; H 0.6527 0.9201 0.3048; H 0.6602 0.8814 0.4036; H 0.6877 0.7672 0.3313; H 0.6626 0.6898 0.2680; H 0.6175 0.6908 0.3618; H 0.3431 0.6430 0.2489; H 0.3811 0.6564 0.1542; H 0.2245 0.7003 0.1636; H 0.5277 0.8351 0.1962; H 0.3405 0.8054 0.1237; H 0.5082 0.7586 0.1321; H 0.8868 0.7731 0.9961; H 0.7719 0.7341 0.0448; H 0.9773 0.7315 0.1006; H 0.7185 0.8872 0.9906; H 0.7346 0.9224 0.0931; H 0.6283 0.8448 0.0516; H 0.9793 0.7822 0.2394; H 0.7739 0.7760 0.1862; H 0.8625 0.8558 0.2337; H 0.9305 0.0051 0.1773; H 0.8113 0.0448 0.2242; H 0.9019 0.9639 0.2655; H 0.0851 0.1152 0.2054; H 0.1644 0.1545 0.3119; H 0.9620 0.1521 0.2514; H 0.0342 0.0104 0.4223; H 0.9215 0.0859 0.3768; H 0.1229 0.0934 0.4414; H 0.3980 0.7050 0.4659; H 0.2437 0.6707 0.3728; H 0.4351 0.6657 0.3798; H 0.9842 0.9466 0.9489; H 0.0751 0.8660 0.9534; H 0.8867 0.8688 0.9512; H 0.3162 0.1158 0.4333; H 0.4457 0.1262 0.3816; H 0.5010 0.0762 0.4793; H 0.1011 0.7553 0.4108; H 0.2728 0.7830 0.4996; H 0.2127 0.9920 0.0116; H 0.3267 0.9163 0.0325; H 0.6485 0.0004 0.4641; H 0.6359 0.0378 0.3639"}, "gas": {"Gd(C8H17N2)3": {"search": "The learned potential OrbMol-v2 relaxed 40 shaken starts, with any groups turned, and no other isomer tried. DFT relaxed the shape that it has in the crystal's start, and the potential's lowest. They ended within 0.3 kJ/mol.", "ligand_atoms_at_bonding_distance": "Gd has 6 N", "dipole_D": 0.42, "structure_Å": "Gd 0.125 -0.118 0.111; N 1.461 1.345 1.438; N -1.852 -0.609 -1.139; N 0.547 -2.275 1.042; N -0.732 1.188 1.968; N -0.704 1.253 -1.700; N 1.581 -1.752 -0.900; C 3.757 1.144 0.638; C -2.697 -2.788 -0.430; C -0.536 -2.442 3.223; C -2.065 1.093 4.096; C -2.372 3.014 2.457; C -3.083 0.718 1.859; C -1.431 3.647 -1.770; C -0.379 2.555 -3.817; C 0.958 2.983 -1.768; C 2.282 -0.572 -2.862; C 1.346 -2.853 -3.132; C 3.653 -2.494 -2.098; C 0.769 2.686 3.384; C -3.027 0.902 -2.690; C 1.575 -4.181 -0.133; C 2.826 1.771 1.671; C -2.989 -1.504 -1.200; C 0.164 -3.192 2.097; C -2.010 1.523 2.614; C -0.439 2.579 -2.276; C 2.209 -1.965 -2.212; C 0.461 1.726 2.253; C -1.827 0.536 -1.843; C 1.247 -2.707 -0.022; H 4.804 1.423 0.829; H 3.492 1.480 -0.377; H 3.676 0.045 0.662; H -2.490 -2.570 0.630; H -3.552 -3.479 -0.480; H -1.811 -3.292 -0.846; H -0.804 -3.123 4.045; H -1.460 -1.967 2.857; H 0.113 -1.646 3.620; H -1.821 0.024 4.186; H -3.079 1.249 4.499; H -1.365 1.653 4.731; H -1.677 3.683 2.983; H -3.383 3.205 2.851; H -2.362 3.287 1.390; H -4.083 0.906 2.281; H -2.877 -0.363 1.927; H -3.089 0.994 0.793; H -2.466 3.457 -2.085; H -1.145 4.644 -2.141; H -1.410 3.672 -0.669; H -1.348 2.328 -4.282; H 0.342 1.792 -4.150; H -0.045 3.532 -4.201; H 0.980 2.988 -0.666; H 1.231 3.987 -2.130; H 1.718 2.270 -2.124; H 1.274 -0.136 -2.946; H 2.725 -0.630 -3.869; H 2.902 0.101 -2.249; H 0.329 -2.433 -3.196; H 1.263 -3.888 -2.775; H 1.773 -2.883 -4.148; H 4.237 -1.834 -1.436; H 4.136 -2.501 -3.089; H 3.711 -3.513 -1.693; H 1.211 3.610 2.978; H -0.100 2.951 3.986; H 1.528 2.238 4.046; H -3.931 0.933 -2.059; H -2.928 1.860 -3.203; H -3.197 0.119 -3.446; H 2.125 -4.443 -1.037; H 0.645 -4.773 -0.103; H 2.174 -4.490 0.739; H 2.924 2.877 1.618; H 3.173 1.485 2.686; H -3.241 -1.768 -2.248; H -3.905 -1.032 -0.779; H 1.050 -3.714 2.515; H -0.511 -3.992 1.722"}}}, "run_times": ["r²SCAN single point on a molecule, to choose its spin, in VASP (82 atoms): 60 s on 32 vCPUs (AMD EPYC).", "rev-vdW-DF2 relaxation of a crystal and its cell in VASP (328 atoms): 4,826 s on 32 vCPUs (AMD EPYC).", "single points on a crystal, up to r²SCAN+rVV10, in VASP (328 atoms): 1,137 s on 32 vCPUs (Intel Xeon).", "single points on a crystal, up to PBE0, in VASP (328 atoms): 6,910 s on 32 vCPUs (AMD EPYC).", "rev-vdW-DF2 single point on a molecule in its crystal's shape, in VASP (82 atoms): 155 s on 32 vCPUs (AMD EPYC).", "a search of a molecule's shapes, with the learned potential OrbMol-v2 (82 atoms): 539 s on 8 vCPUs (AMD EPYC).", "rev-vdW-DF2 relaxation of a molecule in VASP, 2 runs (82 atoms): 1,181 to 2,226 s each on 32 vCPUs (AMD EPYC).", "single points on a molecule, up to r²SCAN+rVV10, in VASP (82 atoms): 422 s on 32 vCPUs (AMD EPYC).", "single points on a molecule, up to PBE0, in VASP (82 atoms): 327 s on 32 vCPUs (AMD EPYC)."]}